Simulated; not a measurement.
{"formula": "YRhTe", "space_group": "F-43m", "property": "second-order optical susceptibility", "method": {"name": "r²SCAN perturbation theory to third order, for the electrons at low frequency with the ions held", "program": "The DFT code, with our own scripts for the figures over directions", "known_error": "The error of these figures isn't known, since our tests against measurement counted no such run."}, "notes": ["The response has local fields but no excitons, and keeps r²SCAN's own gap, which is about 0.6 eV on its k-mesh, though a mesh can miss the band edges.", "A direction in square brackets is a lattice vector's.", "The values leave out spin–orbit coupling."], "caution": "Some of these results are doubtful; see the notes after them.", "values": {"powder_d_pm_per_V": null, "largest_d_with_pump_and_harmonic_polarised_alike_pm_per_V": null}, "structure": {"cell": {"a": 6.501}, "sites": [["Y", "4a", 0, 0, 0], ["Rh", "4c", 0.25, 0.25, 0.25], ["Te", "4b", 0.5, 0.5, 0.5]], "relaxed_in": "r²SCAN", "starting_structure": "a calculated one from the Alexandria database"}, "ground_state": {"method": "r²SCAN", "program": "dft", "energy_above_hull_meV_per_atom": 0, "magnetic_order": "none"}, "notes_on_the_results": {"notes": ["This run failed a check, so its figures are only in these notes, as calculated, and aren't given as values. In r²SCAN the least direct gap is only 0.61 eV, under our limit of 0.7 eV, below which a response of third order depends strongly on the gap, and may not be converged.", "d = χ⁽²⁾/2 in pm/V, with x, y and z along a, b and c: d₁₄ = −561, and symmetry gives the rest.", "Kurtz and Perry's root mean square over orientations, as for a powder, is 474 pm/V. With the pump and its harmonic polarised alike, d reaches 647 pm/V, along [111].", "The electrons' refractive index at low frequency is 3.868. Miller's ratio, the powder's d over the cube of the mean susceptibility of 14.0, is 0.174 pm/V. The run bounds its own numerical error at 1.64 pm/V in an entry of d.", "The remaining notes are on the crystal's structure and ground state.", "Without spin–orbit coupling, a narrow gap in r²SCAN of a compound of Sb, Te, Hg or Tl can be too wide as well as too narrow."]}, "run_times": {"this_property": ["r²SCAN DFPT Raman tensors and χ⁽²⁾ with their ground state (3 atoms, 5×5×5 k-mesh, 13×13×13 k-mesh for the density and further k-points of its own for the field's response): 87 s on 16 vCPUs (Intel Xeon)."]}}